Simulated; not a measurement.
{"formula": "CsCdP3O9", "space_group": "Pnma", "property": "lattice thermal conductivity", "of": {"temperature_K": 600}, "method": {"name": "the phonons' Boltzmann equation with three-phonon, four-phonon and isotope scattering, and wave-like tunnelling between branches, on forces from r²SCAN", "program": "The DFT code, phono3py 4.13 and FourPhonon 1.3, with our own scripts for the force constants", "known_error": "In our tests near 300 K, some in PBEsol, crystals that were too anharmonic for this method or had imaginary modes came out at 0.3 to 4 times the measured value."}, "notes": ["An element's sites are numbered in the order in which the structure lists them.", "Wavevectors q are in the reciprocal axes of the conventional cell.", "The remaining notes are on the crystal's structure and ground state.", "The gap in r²SCAN is typically 20 to 30% too narrow, by our tests."], "caution": "Some of these results are doubtful; see the notes after them.", "structure": {"cell": {"a": 9.622, "b": 7.533, "c": 12.69}, "sites": [["Cs", "4c", 0.1141, 0.25, 0.0838], ["Cd", "4c", 0.4857, 0.25, 0.7212], ["P", "4c", 0.2042, 0.25, 0.5412], ["P", "8d", 0.2479, 0.0517, 0.3506], ["O", "4c", 0.0966, 0.25, 0.6237], ["O", "4c", 0.293, 0.25, 0.3159], ["O", "4c", 0.3553, 0.25, 0.5681], ["O", "8d", 0.121, 0.049, 0.8679], ["O", "8d", 0.1431, 0.5143, 0.2744], ["O", "8d", 0.1735, 0.0852, 0.4624]], "relaxed_in": "r²SCAN", "starting_structure": "a measured one from the Crystallography Open Database"}, "values": {"conductivity_W_per_m_K": null}, "ground_state": {"method": "r²SCAN", "program": "dft", "energy_above_hull_meV_per_atom": 0, "magnetic_order": "none"}, "notes_on_the_results": {"notes": ["The conductivity isn't settled, since the calculation gives its phonons a mean width of 18.6% of their frequencies, counting none as over 100%, which is too wide for the method, whose limit is 8%. That width may be the method's error, since the crystal has stiff bonds, with phonons up to 1352 cm⁻¹, and where such bonds swing, as in a molecular ion, this method can overstate four-phonon scattering. Without four-phonon scattering, whose calculated rates are unsure once they are so high, the mean width would be 5.7%. The fitted force constants give no imaginary phonon.", "The solution itself came to 0.69 W/(m K), as a mean over directions. That and the figures below may be far off, and count as no values. In our tests, crystals that were too anharmonic mostly came out at 0.4 to 0.9 times their measured conductivities, but CuI at 4 times. The force constants were fitted to the forces in 36 randomly displaced supercells, with Born charges found by perturbation theory with r²SCAN.", "By direction, the solution came to 0.66 W/(m K) along a, 0.68 along b and 0.72 along c.", "The heat capacity is 2.17 MJ/(m³ K). In displacements as large as classical thermal motion's, the cubic forces are 19% of the harmonic ones. The strongest bonds set that figure, which says little of a loosely held atom. Over all the modes, most of which carry little heat, the phonons' widths are on average 18.6% of their frequencies, and would be 5.7% without four-phonon scattering. Four-phonon collisions make 48% of the scattering of those that carry the heat.", "Half of the heat is carried by phonons below 37 cm⁻¹, and nine tenths below 508, in a spectrum that reaches 1352 and whose widest gap runs from 854 to 961. Half is carried by free paths of over 2.5 nm, in modes that hold 0.46% of the heat capacity. Half is carried by phonons that are faster than 2.1 km/s, and half by those that live longer than 1.3 ps. These medians follow whichever modes still carry the heat, so more scattering can raise them.", "By frequency, in steps of 200 cm⁻¹ from zero, the shares of the heat are 82, 4, 6, 1, 2 and 4%, with 2% above 1200. By branch, counted from the lowest at each wavevector, the first 6 carry 23, 23, 5, 5, 6 and 1%, and the other 162 together 37%.", "These are the 8 modes with the largest shares of the heat on this mesh of 75 wavevectors, each with its number of equivalent wavevectors, its frequency, speed and lifetime, and their joint share: branch 2 at q = (0, 0, 1/3), ×2, 25 cm⁻¹, 2.6 km/s, 5.0 ps, 6.7%; branch 1 at q = (1/5, 0, 1/3), ×4, 22 cm⁻¹, 2.2 km/s, 4.2 ps, 6.1%; branch 2 at q = (1/5, 0, 0), ×2, 20 cm⁻¹, 2.8 km/s, 5.3 ps, 5.3%; branch 2 at q = (0, 1/5, 0), ×2, 22 cm⁻¹, 2.5 km/s, 3.6 ps, 3.9%; branch 1 at q = (1/5, 0, 0), ×2, 18 cm⁻¹, 2.5 km/s, 4.9 ps, 3.8%; branch 4 at q = (0, 1/5, 0), ×2, 42 cm⁻¹, 3.4 km/s, 1.5 ps, 3.2%; branch 5 at q = (0, 0, 1/3), ×2, 42 cm⁻¹, 3.1 km/s, 1.6 ps, 3.0%; branch 3 at q = (1/5, 0, 0), ×2, 21 cm⁻¹, 2.8 km/s, 2.9 ps, 2.9%. The modes nearest Γ also stand for the longer waves that the mesh misses, so their shares, and those of the lowest frequencies, depend on the mesh. The four-phonon rates are sampled at random, so the lifetime and share of a mode that is scattered mostly that way can be far off.", "It would be 29% higher without four-phonon scattering, the same with one isotope of each element, and the same by relaxation times, which treat every collision as resisting the flow. Tunnelling between modes gives 80% of it, or 0.55 W/(m K), which is left out of the shares of the heat above. Our own correction for the longest sound waves, which phono3py's mesh samples poorly, gives 4% of the conductivity. In grains of 100 nm, whose walls scatter every phonon, it is 0.68 W/(m K), or 99% as much. That includes 0.55 W/(m K) of tunnelling, which was calculated again with the walls' scattering added to the modes' widths. Of the heat in those grains, tunnelling aside, half is carried below 40 cm⁻¹ and nine tenths below 530, and the lowest three branches carry 49%. With tunnelling, the conductivity within such a grain is 0.65 W/(m K) along a, 0.68 along b and 0.71 along c. Tunnelling isn't calculated again for the mean values without four-phonon scattering and with one isotope of each element, but is held at 0.55 W/(m K).", "By the fitted force constants, the lowest optical mode at Γ is 19 cm⁻¹, with 47% of its kinetic energy on Cs, 39% on O (13% on O3 and 10% on O5) and 13% on P; and the lowest mode of the waves that double the cell, at q = (1/2, 0, 1/2), is 30 cm⁻¹, with 47% of its kinetic energy on Cs, 24% on O, 14% on Cd and 14% on P. Under 40 cm⁻¹ the fit can be off by tens of cm⁻¹, and can hide a weak instability. A mode can be low because its atoms are heavy, so these shares needn't show which atom is held most loosely.", "At 600 K its phonons are strongly damped. Heat then also shifts their frequencies, which is left out, and can change the value by a third or more. The widths and the four-phonon share may be too high, and the conductivity too low, since the crystal has stiff bonds, with phonons up to 1352 cm⁻¹, and where such bonds swing, as in a molecular ion, this method can overstate four-phonon scattering.", "A separate calculation of its harmonic spectrum, by frozen waves, found no imaginary mode at its own wavevectors."]}, "run_times": {"this_property": ["Drawing of randomly displaced supercells: 4 s on 4 vCPUs (Intel Xeon).", "r²SCAN single point, 40 runs: from 14 s (168 atoms, 1 k-point) to 93 s (280 atoms, 2 k-points) on 16 vCPUs (Intel Xeon), summing to 30 min.", "r²SCAN DFPT permittivity and Born charges with their ground state (56 atoms, 12 k-points, further k-points of its own for the field's response): 94 s on 16 vCPUs (Intel Xeon).", "phono3py and FourPhonon, phonon Boltzmann transport with three-phonon scattering and randomly sampled four-phonon processes, after a fit of force constants to given forces (56 atoms, 75 three-phonon q-points): 12 min on 16 vCPUs (Intel Xeon).", "Together these used 12 vCPU-hours."]}}